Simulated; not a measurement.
{"formula": "AlNpO3", "space_group": "R-3c", "property": "refractive index and optical absorption", "method": {"name": "r²SCAN by independent particles, moved to HSE06's gap, without excitons, local fields, phonons or spin–orbit coupling", "program": "dft", "known_error": "We have no test on magnets, and in our tests on 54 other crystals with direct gaps over 1.2 eV, it missed the refractive index measured below the gap by 3% on average."}, "notes": ["In a magnet one shift for all transitions is crude, and those within an ion's own shell, which colour many such crystals, are missing. Its magnetic order, with its orbitals, has less symmetry than the given structure, and so adds to any difference between polarisations. Domains, or warmth, would average that part out. With Np, spin–orbit coupling could lower the edge by anything from almost nothing to about 1.2 eV, and no value from this spectrum is corrected for that. If p, d or f levels of Np form a band edge, spin–orbit coupling mixes them, which can brighten a weak or forbidden transition, though not one that parity forbids. r²SCAN misplaces the f levels of Np, so the transitions from or to them are unreliable.", "Spin–orbit coupling, which is left out, splits a partly filled f shell, and may change the gap and this spectrum markedly.", "The onsets share the error of HSE06's gap. We have no test on such magnets, and in our tests on four magnetic dioxides of actinides HSE06 missed the measured gap by 0.3 eV on average.", "The remaining notes are on the crystal's structure and ground state.", "A partly filled 5f shell has several states in r²SCAN, and a calculation can end in one that is up to 0.1 eV per atom above the lowest, with another gap and another ranking of the magnetic orders.", "The ground state's moments on neptunium are the spins alone, without the orbital moments that spin–orbit coupling brings. The real moments on neptunium, and their order, may be quite different, or they may vanish.", "r²SCAN puts the filled 5f levels of neptunium too high and the empty ones too low, so the real gap may be much wider than r²SCAN's, as it was by 1.5 to 2 eV in our tests of three dioxides.", "With spin–orbit coupling a gap in r²SCAN is usually too narrow, so it needn't be nearer the real one than the gap without.", "r²SCAN can choose the wrong magnetic order, or give one to a crystal that really has none."], "structure": {"cell": {"a": 5.319, "c": 12.973}, "sites": [["Al", "6b", 0, 0, 0], ["Np", "6a", 0, 0, 0.25], ["O", "18e", 0.4716, 0, 0.25]], "relaxed_in": "r²SCAN", "starting_structure": "a calculated one from the Open Quantum Materials Database"}, "values": {"refractive_index_at_long_wavelengths": 2.13, "electronic_permittivity": 4.54, "refractive_index_at_589_nm": 2.2, "refractive_index_at_589_nm_by_polarisation": {"across c": 2.21, "along c": 2.19}, "birefringence_at_long_wavelengths": 0.015, "birefringence_at_589_nm": 0.024, "abbe_number": 15, "onset_of_direct_absorption_at_1_per_μm_eV": 2.89, "onset_above_band_gap_eV": 0.02, "onset_of_direct_absorption_at_10_per_μm_eV": 3.07, "direct_absorption_at_589_nm_per_μm": 0, "efficiency_of_an_ideal_solar_cell_0.5_μm_thick_by_direct_absorption_percent": 5.9}, "ground_state": {"method": "r²SCAN", "program": "dft", "energy_above_hull_meV_per_atom": 0, "magnetic_order": "antiferromagnetic"}, "notes_on_the_results": {"notes": ["Every transition is moved up by 1.27 eV, which makes the least direct gap 2.87 eV, as in HSE06. That is also its band gap.", "The transition across r²SCAN's least direct gap is weak: its Kane energy 2|p|²/m is 0.31 eV, as a mean over polarisations (0.46 across c and 0.00 along c). That is summed over the 2 transitions within about 0.03 eV of the lowest. No transition at that point up to 3.0 eV higher has a mean Kane energy of 1 eV.", "The polarisations' onsets lie close together: their spread, from where one reaches 1 per μm to where all do, is 0.07 eV.", "Up to 10 eV, the mean ε₂, smoothed by 0.1 eV, has peaks of 1.5 at 3.1 eV, 1.1 at 5.0 eV and 4.5 at 8.8 eV.", "Sunlight (AM1.5G) offers 2.6 mA/cm² above the band gap of 2.87 eV, of which a film 500 nm thick on a mirror, with no reflection at its front, absorbs 2.5. With only the radiative loss of a perfect absorber with that gap, a film's efficiency would be 5.9%."]}, "run_times": {"this_property": ["HSE06 single point, 2 runs (20 atoms, 32 k-points, spin-polarised): 1.8 to 1.9 min each on 16 vCPUs (Intel Xeon).", "PBEsol+U single point, 2 runs (20 atoms, 16 k-points, spin-polarised): 13 s each on 4 vCPUs (Intel Xeon).", "PBEsol+U search for the lowest filling of the orbitals (20 atoms, 16 k-points, spin-polarised, light settings): 38 s on 4 vCPUs (Intel Xeon).", "r²SCAN single point with independent-particle optics, 2 runs (20 atoms, 242 k-points, spin-polarised): 59 s (1 k-point for the optics, 75 empty bands) and 19 min (99 empty bands, k·p interpolation between the k-points) on 16 vCPUs.", "Together these used 6.3 vCPU-hours."]}}